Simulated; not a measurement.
{"formula": "Sr2Ir3AuSb4", "space_group": "P-4m2", "property": "optical response and colour of a metal", "method": {"name": "r²SCAN", "program": "dft", "known_error": "In our tests on 21 metals, its reflectance near 633 nm missed the measured one by 4 percentage points in the median, but by 19 to 28 in copper, TiN and AuAl₂, and in an earlier test by 38 in VN."}, "notes": ["The spectrum is that of independent particles, without local fields or spin–orbit coupling. The free electrons' damping isn't calculated, but taken as 0.1 eV. The transitions between bands are smeared by 0.1 eV, and their lifetimes, which would smooth peaks and dips, are left out.", "A reflectance is a flat surface's at normal incidence, and the colour is that of its mirror reflection in daylight. They and ε are means over polarisations. The film is free-standing and has that mean ε, and the sunlight is AM1.5G. The sphere is far smaller than the wavelength, and a value for a range is a mean over photon energy.", "The lowest plasmon is taken as the first energy at which ε₁ rises through zero with an ε₂ under 2, or under 5 if that zero is sharp. The strongest peak of energy loss can lie far higher. Over 8 eV ε₁ often grazes zero, so the plasmon can be many eV wide, and another zero could have counted. Its energy hasn't been tested against measurement."], "values": {"unscreened_plasma_energy_of_free_electrons_eV": 4.14, "least_unscreened_plasma_energy_over_polarisations_eV": 2.39, "polarisation_of_plasmon_and_onset": "across c", "lowest_plasmon_eV": 14.78, "interband_onset_eV": null, "reflectance_percent": {"450 nm": 39, "550 nm": 42, "633 nm": 52, "650 nm": 54}, "permittivity_at_633_nm": {"ε1": -3.8, "ε2": 9.9}, "interband_ε2": {"0.5 eV": 55, "0.75 eV": 41, "1 eV": 26, "1.25 eV": 21, "1.5 eV": 17, "2 eV": 9.1, "3 eV": 6.5, "5 eV": 8.6}, "plasmonic_quality_−ε1/ε2_at_633_nm": 0.38, "colour_CIELAB": {"L*": 72, "a*": 2, "b*": 5, "C*": 6}, "sunlight_absorbed_by_an_opaque_piece_percent": 44, "daylight_through_a_10_nm_film_percent": 41, "width_of_hyperbolic_range_eV": 0.0, "absorption_of_a_small_sphere_in_water_um2_per_um3": {"400 to 700 nm": 26, "700 to 1350 nm": 7.3}, "mean_interband_ε2_from_800_to_2500_nm": 30}, "structure": {"cell": {"a": 4.691, "c": 10.424}, "sites": [["Sr", "2g", 0, 0.5, 0.25], ["Ir", "1a", 0, 0, 0], ["Ir", "2g", 0, 0.5, 0.6159], ["Au", "1b", 0.5, 0.5, 0], ["Sb", "1c", 0.5, 0.5, 0.5], ["Sb", "1d", 0, 0, 0.5], ["Sb", "2g", 0, 0.5, 0.8661]], "relaxed_in": "r²SCAN", "starting_structure": "a calculated one from the Alexandria database"}, "ground_state": {"method": "r²SCAN", "program": "dft", "energy_above_hull_meV_per_atom": 107, "magnetic_order": "none"}, "notes_on_the_results": {"notes": ["The free electrons' plasma energy is 4.14 eV (4.8 across c and 2.4 along c). The plasmon is given for light polarised across c, where the crystal conducts best. That polarisation's ε₁ first rises through zero at 2.10 eV, but with an ε₂ of 9.4 that is too damped to count as a plasmon. The lowest zero that is sharp, or has little loss, is the plasmon at 14.78 eV.", "Up to 8 eV, the mean ε₂ of the transitions between bands has a local peak of 8.9 at 4.8 eV. For light polarised across c, the ε₂ of the transitions between bands is already over 1 at 0.3 eV, the lowest energy that is looked at, so no onset is given. A clear window, in which it stays under 1 just above the plasmon, is looked for only where the plasmon lies under 5 eV.", "At 633 nm, by axis, ε is −2.6 + 9.9i across c and −6.2 + 9.7i along c. Depending on the polarisation, it reflects 48% across c and 59% along c, a contrast of 10 points by the unrounded values.", "Between 0.5 and 5 eV, a small sphere of it in water absorbs with its most prominent peak at 3.01 eV, where its cross-section for each volume is 35 μm² per μm³ and ε is 0.49 + 6.7i for the polarisation that absorbs most. By 5 eV that cross-section has risen further, to 45. The sphere's plasmon needs ε₁ near −3.5 and a small ε₂.", "From 6.02 eV to 7.51 eV, ε₁ is negative for one polarisation and positive for another, and that is the widest of several such stretches. But to count as hyperbolic it has to be larger in size than ε₂ in both, and no such range is 0.05 eV wide. Within that stretch it comes nearest at 7.00 eV, where ε is −1.9 + 6.5i across c and 1.0 + 6.0i along c."]}, "run_times": {"this_property": ["r²SCAN single point with independent-particle optics (10 atoms, 294 k-points, 147-point k-mesh for the optics, 168 bands, k·p interpolation between the k-points): 2.6 min on 4 vCPUs (Intel Xeon)."]}}